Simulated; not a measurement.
{"formula": "Ca2La2Y", "space_group": "P-3m1", "property": "Bader charges", "method": {"name": "r²SCAN, with Bader's analysis of the density", "program": "our DFT code", "known_error": "In our tests on over 100 crystals, our DFT code's and VASP's mean charges of an element differed by 0.01 e in the median, and by about 0.3 e at most, in perchlorates, where our DFT code's match a calculation with all the electrons."}, "notes": ["Sites are numbered by element in the order of the structure's list, and are given only where an element's atoms differ by 0.05 e or more.", "A Bader charge is not an oxidation state: in a salt it's usually smaller, and in an alloy it also counts how the atoms share the space.", "Our own script averages the atoms' charges, and gives any maximum of the density on a bond between two like atoms of a non-metal or metalloid to those atoms.", "The remaining notes are on the crystal's structure and ground state.", "r²SCAN can give a metal moments that are too large, or that the real one lacks, and can choose the wrong order."], "caution": "Some of these results are doubtful; see the notes after them.", "values": {"mean_charges_e": null}, "structure": {"cell": {"a": 3.798, "c": 15.76}, "sites": [["Ca", "2d", "1/3", "2/3", 0.3948], ["La", "2d", "1/3", "2/3", 0.8121], ["Y", "1a", 0, 0, 0]], "relaxed_in": "r²SCAN", "starting_structure": "a calculated one from the Alexandria database"}, "ground_state": {"method": "r²SCAN", "program": "our DFT code", "energy_above_hull_meV_per_atom": 17, "magnetic_order": "antiferromagnetic"}, "notes_on_the_results": {"notes": ["A run for this analysis departs from the ground state's: a moment differs by 0.21 μB. So one of the two isn't converged, or they are in different states. For that reason its figures, which follow, don't count as the crystal's values.", "Bader charges, in e, as each element's mean: La −0.48 and Y +0.12.", "The density has maxima away from the nuclei, whose 0.33 electrons per formula unit belong to no atom.", "Some are so faint that a small change of the density could remove them. Ca has +0.58 e with them and about +0.45 without, so its charge is not settled.", "Where an element's atoms differ, their charges by site are: La −0.58 to −0.37.", "The atoms' regions have mean volumes, in Å³, of: Ca 30.2, La 48.2 and Y 34.3. They leave out 3% of the cell, where the density is under 0.001 electrons per bohr³ or belongs to no atom.", "The remaining notes are on the crystal's structure and ground state.", "In its magnetic order, a distortion shifts atoms by up to 0.01 Å, which is averaged out in the structure that is given."]}, "run_times": {"this_property": ["Our DFT code, r²SCAN single point with Bader charges (20 atoms, 169 k-points, spin-polarised): 8.4 min on 16 vCPUs (AMD EPYC)."]}}